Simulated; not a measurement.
{"formula": "Cu2HgMnSe4", "space_group": "I-42m", "property": "magnetic ground state among collinear orders", "method": {"name": "r²SCAN", "program": "dft", "known_error": "On metals of V to Ni other than oxides and halides in our tests, it told rightly whether a magnet has a net moment or is an antiferromagnet in 82 of 96, made strong magnets' net moments 14% too large on average, and gave moments to 13 of 22 that have no magnetic order. Its competing phases and elements may have used any of our builds. Put on one zero, their energies agreed within 0.13 meV per atom in nine of ten, but about one magnetic run in fifty ended in another state."}, "notes": ["The moments are spins alone, and a site's is that within a sphere whose radius is about 0.4 of its atom's shortest bond.", "The values with spin–orbit coupling rest on a further run, with no atom moved and the spins started along c. All the others leave it out.", "The polarisation is averaged over about 0.1 eV.", "Without a U, r²SCAN can turn an insulating sulfide or selenide with moments into a metal, as r²SCAN did GaV₄S₈ in our tests, though most such metals had no gap in HSE06 either.", "r²SCAN can give a metal moments that are too large, or that the real one lacks, and can choose the wrong order."], "caution": "Some of these results are doubtful; see the notes after them.", "structure": {"cell": {"a": 5.704, "c": 11.361}, "sites": [["Cu", "4d", 0, 0.5, 0.25], ["Hg", "2a", 0, 0, 0], ["Mn", "2b", 0, 0, 0.5], ["Se", "8i", 0.2319, 0.2319, 0.362]], "relaxed_in": "r²SCAN", "starting_structure": "a calculated one from the Alexandria database"}, "values": {"magnetic_order": "ferrimagnetic", "kind_of_order_is_decided_in_this_method": true, "net_moment_μB_per_formula_unit": 3.0, "magnetisation_T": 0.19, "site_moments_μB": {"Cu": -0.25, "Mn": 3.85, "Se": -0.12}, "spin_polarisation_at_fermi_level_percent": 100, "whole_band_gap_of_the_insulating_spin_eV": 1.35, "with_spin_orbit": {"sizes_of_spin_moments_μB": {"Cu": 0.25, "Mn": 3.85}, "net_spin_moment_μB_per_formula_unit": 3.01}, "without_it_on_the_same_k_points": {"sizes_of_spin_moments_μB": {"Cu": 0.26, "Mn": 3.85}, "net_spin_moment_μB_per_formula_unit": 3.0}, "list_of_orders": [{"order": "parallel spins on Mn with Cu opposed", "energy_meV_per_magnetic_atom": 0}, {"order": "spins opposed in 1/4 of the Mn–Mn pairs at 5.71 Å and 1/4 at 6.96 Å", "energy_meV_per_magnetic_atom": 53}, {"order": "spins opposed in all of the Mn–Mn pairs at 5.71 Å and half at 6.96 Å", "energy_meV_per_magnetic_atom": 85}, {"order": "spins opposed in half of the Mn–Mn pairs at 5.71 Å and half at 6.96 Å", "energy_meV_per_magnetic_atom": 92}]}, "ground_state": {"method": "r²SCAN", "program": "dft", "energy_above_hull_meV_per_atom": 40}, "notes_on_the_results": {"notes": ["By their coarse meshes of k-points, the list's energies can be several meV off.", "This is the lowest state found from seven collinear starts. The list's distances and energies, per Mn, are from rougher runs with fewer k-points, on the structure relaxed from parallel spins. With the two compared states relaxed and with the full k-points, the best other state of short period whose large spins aren't parallel (spins opposed in all of the pairs at 5.71 Å and half at 6.96 Å) lies 91 meV per Mn higher. An order that turns over less often, as with two layers up and two down, or unevenly, as with one spin in four, lies closer to parallel spins, at +53 meV per Mn in the rougher runs, but isn't counted as the best other state. The list leaves out further states, from +164 up.", "It is a half-metal, with its gap in the minority spin."]}}